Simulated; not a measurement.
{"formula": "Ti2Co3In", "space_group": "P4/mmm", "property": "Bader charges", "method": {"name": "r²SCAN, with Bader's analysis of the density", "program": "our DFT code", "known_error": "In our tests on over 100 crystals, our DFT code's and VASP's mean charges of an element differed by 0.01 e in the median, and by about 0.3 e at most, in perchlorates, where our DFT code's match a calculation with all the electrons."}, "notes": ["Sites are numbered by element in the order of the structure's list, and are given only where an element's atoms differ by 0.05 e or more.", "A Bader charge is not an oxidation state: in a salt it's usually smaller, and in an alloy it also counts how the atoms share the space.", "Our own script averages the atoms' charges, and gives any maximum of the density on a bond between two like atoms of a non-metal or metalloid to those atoms.", "Electrons between the atoms, as in an electride, count as an atom's unless the density has a maximum there.", "The remaining notes are on the crystal's structure and ground state.", "r²SCAN puts the magnetic metals Cr, Fe and Co too low in energy beside many of their compounds, so one that has been made can seem unstable, most of all where that element is among its competing phases.", "r²SCAN can give a metal moments that are too large, or that the real one lacks, and can choose the wrong order."], "caution": "The crystal's structure or ground state is in some doubt; see the notes after the results.", "structure": {"cell": {"a": 3.037, "c": 9.075}, "sites": [["Ti", "2g", 0, 0, 0.1637], ["Co", "1c", 0.5, 0.5, 0], ["Co", "2h", 0.5, 0.5, 0.3062], ["In", "1b", 0, 0, 0.5]], "relaxed_in": "r²SCAN", "starting_structure": "a calculated one from the Alexandria database"}, "values": {"mean_charges_e": {"Ti": 1.35, "Co": -0.94, "In": 0.12}, "charges_of_unlike_sites_e": {"Co1": -1.17, "Co2": -0.83}, "mean_basin_volumes_Å3": {"Ti": 9.7, "Co": 15.6, "In": 17.6}}, "ground_state": {"method": "r²SCAN", "program": "our DFT code", "energy_above_hull_meV_per_atom": 35, "magnetic_order": "ferrimagnetic", "kind_of_order_is_decided_in_this_method": false}, "notes_on_the_results": {"notes": ["The remaining notes are on the crystal's structure and ground state.", "Another structure of this formula, one built by analogy with a form of Ti₂Co₃Ga, in space group P-3m1, lies 23 meV per atom below the crystal.", "The magnetic order is undecided, since the lowest states are too close to rank with confidence."]}, "run_times": {"this_property": ["Our DFT code, r²SCAN single point with Bader charges (6 atoms, 1,024 k-points, spin-polarised): 67 s on 4 vCPUs (Intel Xeon)."]}}